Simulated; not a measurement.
{"formula": "RbI", "space_group": "Fm-3m", "property": "the elastic constants, and the bulk, shear and Young's moduli", "method": {"name": "small strains, starting from the crystal as relaxed in r²SCAN+D4", "program": "our DFT code", "run_in": "r²SCAN+D4", "as_run": ["Our DFT code strained the relaxed crystal, in r²SCAN+D4."], "in_general": "The cell is strained slightly along each independent direction, its atoms are relaxed, and the elastic constants are read from the stresses, in the ground state's own method and magnetic order. The moduli are Hill's means for a dense polycrystal at 0 K. They say how a perfect crystal gives at first, and nothing of when it yields or breaks. Our DFT code, VASP or ABINIT gives the forces and stresses, and our own scripts fit the constants to them. Outside our DFT code they also relax the atoms, and they correct VASP's stress for its cutoff."}, "notes": ["Our DFT code strained the relaxed crystal, in r²SCAN+D4."], "caution": "Some of these results are doubtful; see the notes after them.", "structure": {"cell": {"a": 7.361}, "sites": [["Rb", "4a", 0, 0, 0], ["I", "4b", 0.5, 0.5, 0.5]], "relaxed_in": "r²SCAN+D4", "starting_structure": "a measured one from the Crystallography Open Database"}, "values": {"bulk_modulus_in_GPa": 12, "shear_modulus_in_GPa": 6, "Young's_modulus_in_GPa": 15}, "notes_on_the_results": {"notes": ["Elastic constants in GPa (atoms relaxed under strains of about 1%): C₁₁ = 29.7, C₁₂ = 2.6, C₄₄ = 2.9.", "A polycrystal, by Hill's mean: bulk modulus 11.7 GPa, shear modulus 5.7 GPa, Young's modulus 14.8 GPa, Poisson's ratio 0.29. The crystal is so anisotropic that the mean is only a rough guide, since Reuss's and Voigt's bounds put the shear modulus between 4.3 and 7.2 GPa.", "A scan of these strained cells with the program dftd4 found no sharp step in D4."]}, "run_times": {"this_calculation": ["Our DFT code, r²SCAN+D4 relaxation in a fixed cell for the elastic constants, 3 runs (2 atoms, 6×6×6 k-mesh, 1 step): 2 to 12 s each on 4 vCPUs, summing to 26 s.", "dftd4, D4 dispersion coefficients under strain (2 atoms): 1 s on 4 vCPUs (AMD EPYC).", "Together these used 1.8 vCPU-minutes."]}}